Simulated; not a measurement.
{"material": "amorphous Ge₂₅Se₆₃Te₁₂", "nominal_atomic_percent": {"Ge": 25.0, "Se": 63.0, "Te": 12.0}, "how_its_cells_were_made": "A learned potential (a NEP) cooled 6 melts of about 100 atoms (starting temperature 1200 K) at 0.7 K/ps, under 0.3 GPa, and another, PET-MAD, annealed them. VASP, in r²SCAN+rVV10 without spin, then relaxed each glass's atoms and volume at 0 K. The melts were cooled under a load, which was chosen to bring six trial glasses near their measured densities. So fast a quench leaves more disorder than a real glass has, and the composition may really crystallise or unmix.", "cell": "Number 6 of 6. One cell's values scatter about the glass's.", "atoms_in_the_cell": {"Ge": 25, "Se": 63, "Te": 12}, "structure": {"method": "A learned potential's quench, last relaxed in r²SCAN+rVV10 by our DFT code.", "cubic_cell_side_angstrom": 14.801, "positions_angstrom": {"Ge": [[2.29, 10.13, 5.45], [6.81, 4.09, 5.06], [12.35, 3.49, 10.53], [1.11, 7.31, 5.06], [7.73, 7.79, 2.19], [10.9, 5.54, 12.28], [8.09, 0.26, 14.26], [13.89, 14.49, 1.43], [3.74, 6.89, 12.92], [2.62, 3.34, 13.09], [4.09, 2.84, 9.65], [9.36, 6.94, 14.52], [2.67, 11.49, 13.86], [13.36, 10.68, 9.95], [6.85, 6.56, 7.58], [1.57, 1.72, 6.01], [10.74, 11.36, 12.16], [1.26, 8.83, 11.27], [3.21, 13.27, 6.78], [13.99, 10.69, 13.4], [6.84, 1.75, 2.43], [4.61, 8.67, 0.47], [8.52, 13.3, 11.17], [13.32, 1.54, 6.15], [1.75, 0.18, 14.77]], "Se": [[10.9, 13.55, 11.21], [12.91, 12.48, 2.34], [3.03, 0.09, 5.08], [2.9, 8.05, 6.46], [0.19, 0.92, 7.76], [10.42, 14.63, 14.28], [0.12, 9.05, 9.19], [5.6, 3.68, 3.06], [6.56, 8.88, 7.43], [14.35, 8.4, 12.85], [4.89, 0.96, 8.45], [14.34, 0.14, 13.91], [11.81, 11.02, 14.28], [7.6, 13.08, 8.99], [3.33, 14.08, 9.0], [12.84, 12.14, 8.19], [12.59, 5.29, 3.05], [1.71, 5.73, 3.37], [7.25, 2.02, 6.11], [9.86, 9.96, 7.18], [8.66, 6.3, 12.35], [8.93, 8.4, 4.14], [1.32, 14.39, 2.23], [14.24, 12.17, 11.57], [12.05, 5.85, 10.23], [2.54, 4.27, 8.48], [10.51, 0.15, 1.86], [14.63, 2.9, 10.72], [3.07, 1.69, 11.46], [7.45, 13.37, 1.03], [7.51, 2.4, 0.24], [2.48, 7.74, 14.74], [11.98, 14.44, 5.61], [7.23, 0.27, 12.05], [3.07, 3.57, 6.34], [2.62, 6.94, 10.84], [5.37, 5.75, 5.94], [8.38, 5.63, 1.43], [6.24, 6.04, 9.82], [11.16, 3.2, 12.56], [2.79, 2.27, 0.38], [11.36, 9.61, 10.7], [14.71, 2.41, 4.45], [4.44, 11.02, 0.57], [5.12, 12.04, 6.1], [2.86, 10.55, 11.69], [3.99, 11.24, 4.2], [3.28, 13.75, 13.45], [11.7, 6.7, 14.21], [5.41, 7.96, 2.59], [8.6, 9.1, 0.4], [8.9, 5.27, 4.86], [14.23, 6.36, 6.45], [11.83, 3.23, 6.94], [12.41, 1.48, 2.12], [0.69, 11.24, 0.33], [9.01, 5.61, 7.2], [8.39, 11.32, 12.52], [4.56, 4.71, 13.21], [11.19, 2.16, 8.93], [1.46, 11.71, 7.03], [0.52, 9.39, 4.04], [5.77, 8.09, 13.28]], "Te": [[8.79, 1.43, 4.13], [12.24, 6.93, 4.96], [6.58, 3.53, 9.83], [8.79, 11.84, 5.82], [5.67, 11.64, 9.88], [13.86, 13.03, 4.6], [14.59, 6.28, 1.8], [12.29, 10.2, 6.63], [7.11, 9.34, 9.92], [9.46, 10.81, 3.37], [5.43, 14.38, 2.19], [0.17, 4.19, 12.94]]}}, "density": {"method": "The volume that VASP's r²SCAN+rVV10 gave after the learned potential's quench.", "known_error": "It was about 4% under the measured density in 32 chalcogenide glasses and films.", "g_per_cm3": 4.26}, "thermal_conductivity": {"method": "Calculated by the harmonic theory of Allen and Feldman, in r²SCAN+rVV10 without spin, by our plane-wave PAW DFT code. That relaxed the cell's atoms again at its volume, to 0.003 eV/Å, and found its force constants by perturbation theory, at 300 eV and Γ. They were interpolated to 4×4×4 wavevectors, with the long-ranged forces of the Born charges. A mode's diffusivity sums its couplings to the others by the heat flux, and we gave that sum's delta function a Gaussian's standard deviation of 0.37 meV, which is four spacings of the lower half of the modes. The modes have Bose–Einstein statistics, and the structure is frozen at every temperature. Anharmonicity, the long free paths of sound waves, any electrons' heat and a film's interfaces are left out.", "known_error": "It usually reads low, and it failed its check on changes. For about 35 chalcogenide glasses and films at room temperature, it gave a median of about 0.75 of the measured value, and 0.6 to 1.15 for eight in ten. Most bulk selenides read about 0.7, as did Ge₂Sb₂Te₅, the best-measured film, while one laboratory's films and two Te-rich glasses mostly read high. It followed the changes among bulk Ge–Ga–Se glasses, but among like tellurides it did worse than assuming none. Other temperatures are unchecked, and many such glasses soften or crystallise below 600 K.", "at_300_k_w_per_m_k": 0.123, "along_x_y_and_z_at_300_k_w_per_m_k": [0.119, 0.13, 0.121], "by_temperature_w_per_m_k": {"100 K": 0.11, "150 K": 0.117, "200 K": 0.121, "250 K": 0.122, "300 K": 0.123, "400 K": 0.125, "500 K": 0.125, "600 K": 0.125}}, "dielectric_response": {"method": "Perturbation theory in r²SCAN+rVV10 by our DFT code, on one shifted k-point, with the ions' part from the harmonic modes at Γ. One soft mode can dominate that part in a cell.", "known_error": "These weren't checked against measurements, and defect levels in a quenched cell's gap can inflate them. In 99 chalcogenide cells the electronic constant was a median 6% above that of a method in VASP, and the static one 9%.", "electronic_dielectric_constant": 6.23, "static_dielectric_constant": 7.86, "mean_born_charges_e": {"Ge": 2.31, "Se": -0.98, "Te": 0.31}}, "run_times": ["r²SCAN+rVV10 relaxation, perturbation theory with a field and Allen–Feldman sums in our DFT code (100 atoms): 1,415 s on 16 vCPUs (AMD EPYC)."]}